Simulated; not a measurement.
{"formula": "KSbO(OH)4", "space_group": "P-1", "property": "spin–orbit splittings at the band edges", "method": {"name": "r²SCAN with spin–orbit coupling", "program": "dft", "known_error": "In our tests on 11 semiconductors with no atom heavier than tellurium, r²SCAN's split-off energies were typically 5% under the measured ones (in Carrier and Wei, arXiv:cond-mat/0403409), while its gaps are usually too narrow, and its spin splittings have had only one test against measurement (Sakano et al., arXiv:1205.3005)."}, "notes": ["The bands, and so the gap, were made self-consistent with spin–orbit coupling, with no atom moved.", "The crystal has an inversion, which with time reversal keeps every level twofold, so no band's spins are split.", "Coordinates of k are in the reciprocal axes of the conventional cell.", "The remaining notes are on the crystal's structure and ground state.", "The gap in r²SCAN is typically 20 to 30% too narrow, by our tests."], "structure": {"cell": {"a": 5.915, "b": 6.436, "c": 7.17, "alpha": 96.22, "beta": 107.07, "gamma": 111.81}, "sites": [["K", "2i", 0.1906, 0.0386, 0.2805], ["Sb", "2i", 0.4707, 0.657, 0.1559], ["O", "2i", 0.2199, 0.6001, 0.2984], ["O", "2i", 0.2405, 0.7556, 0.9598], ["O", "2i", 0.2931, 0.3283, 0.9961], ["O", "2i", 0.3007, 0.4141, 0.6138], ["O", "2i", 0.3277, 0.0165, 0.6956], ["H", "2i", 0.0759, 0.623, 0.8758], ["H", "2i", 0.1527, 0.4125, 0.6468], ["H", "2i", 0.2743, 0.5437, 0.4187], ["H", "2i", 0.3145, 0.9187, 0.7924]], "relaxed_in": "r²SCAN", "starting_structure": "a guess, made by putting other elements into another crystal's structure, and relaxing or resizing it with learned potentials"}, "values": {"r²SCAN_gap_without_the_coupling_eV": 4.12, "r²SCAN_gap_with_the_coupling_eV": 4.13, "valence_top_at": "near k = (0, 0.08, 0.33)", "conduction_bottom_at": "Γ", "valence_spin_splitting_meV": 0, "valence_spin_splitting_coefficient_α_eV_Å": 0, "conduction_spin_splitting_meV": 0, "conduction_spin_splitting_coefficient_α_eV_Å": 0}, "ground_state": {"method": "r²SCAN", "program": "dft", "energy_above_hull_meV_per_atom": 0, "magnetic_order": "none"}, "notes_on_the_results": {"notes": ["Without the coupling, neither edge is a threefold level that lies clear of the other bands, so no split-off energy is given."]}, "run_times": {"this_property": ["r²SCAN+SOC single point with band energies (22 atoms, 48 k-points, with a search for the band edges over many further k-points): 14 s on 16 vCPUs (Intel Xeon)."]}}